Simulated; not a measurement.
{"formula": "Ca2Pd3P3", "space_group": "Immm", "property": "relaxed structure and formation energy", "method": {"name": "r²SCAN", "program": "dft", "known_error": "On compounds other than oxides and halides in our tests, it missed measured formation enthalpies by 0.06 eV per atom and volumes by 1.6% on average. Its competing phases and elements may have used any of our builds. Put on one zero, their energies agreed within 0.13 meV per atom in nine of ten, but about one magnetic run in fifty ended in another state."}, "notes": ["A learned potential took the relaxation's first steps, and DFT finished it. No distortion of lower symmetry was looked for, except any that an order of spins or orbitals brings, so the crystal may be unstable against one.", "The hull is built from a list of measured and predicted phases of these elements, in the same method. Most of those were relaxed by a learned potential and then loosely by DFT, which in a few left the potential's cell as it was.", "In our tests the cohesive energies of 22 transition metals missed by 0.4 eV per atom on average, and a compound carries its elements' errors in proportion.", "The states at the Fermi level are averaged over about 0.1 eV.", "A label such as Ca1 counts that element's sites, in the structure's order.", "The formation energy is relative to fcc Ca, fcc Pd (ferromagnetic in r²SCAN, unlike the real metal; the moments lower that metal by about 10 meV per Pd atom) and black P (measured enthalpies usually start from red P or else from white P, which lies higher).", "Our list of phases has no other structure of this formula, so none was compared."], "values": {"formation_energy_eV_per_atom": -1.021, "energy_above_hull_meV_per_atom": 0, "cohesive_energy_eV_per_atom": 4.35, "band_gap_eV": 0.0, "states_at_fermi_level_per_eV_per_atom": 0.26, "unenhanced_sommerfeld_coefficient_mJ_per_K2_per_mol_of_atoms": 0.61, "density_g_per_cm3": 5.74, "volume_Å3_per_atom": 17.79, "magnetic_order": "none", "dimensions_of_bonding": 3, "is_polar": false, "nearest_neighbours_Å": {"P–P": 2.2, "Pd–P": 2.35, "Ca–Pd": 3.05, "Ca–P": 3.07}, "neighbours": {"Ca1": "6 Pd (2 at 3.05, 2 at 3.17 and 2 at 3.24 Å) and 8 P at 3.10 Å", "Ca2": "6 P (4 at 3.07 and 2 at 3.21 Å) and 8 Pd (4 at 3.18, 2 at 3.19 and 2 at 3.20 Å) [CaP₆ trigonal prism]", "Pd1 and Pd2": "4 P at 2.48 to 2.50 Å, 4 Pd at 2.89 Å and 4 Ca at 3.19 to 3.20 Å", "Pd3": "3 P (1 at 2.35 and 2 at 2.37 Å) and 2 Ca at 3.05 Å [PdP₃ trigonal plane]", "Pd4": "4 P (2 at 2.44 and 2 at 2.47 Å), 4 Pd at 2.89 Å and 4 Ca (2 at 3.17 and 2 at 3.24 Å) [PdP₄ tetrahedron, angles 108 to 115°]", "P1": "1 P at 2.20 Å, 4 Pd (2 at 2.44 and 2 at 2.47 Å) and 4 Ca at 3.10 Å", "P2": "1 P at 2.20 Å, 2 Pd at 2.37 Å and 6 Ca (4 at 3.10 and 2 at 3.21 Å)", "P3": "5 Pd (1 at 2.35, 2 at 2.48 and 2 at 2.50 Å) and 4 Ca at 3.07 Å"}, "lowest_mixture_of_other_formulas": [{"formula": "Ca3Pd4P4", "space_group": "Pmmm", "share_of_atoms": 0.786, "formation_energy_eV_per_atom": -1.058, "structure_is_from": "OQMD"}, {"formula": "Ca2Pd4P3", "space_group": "I-4m2", "share_of_atoms": 0.161, "formation_energy_eV_per_atom": -0.978, "structure_is_by_analogy": true}, {"formula": "PdP2", "space_group": "C2/c", "share_of_atoms": 0.054, "formation_energy_eV_per_atom": -0.497, "structure_is_from": "the Materials Project"}], "energy_above_that_mixture_meV_per_atom": -5}, "structure": {"cell": {"a": 4.071, "b": 4.113, "c": 34.006}, "sites": [["Ca", "4i", 0, 0, 0.1775], ["Ca", "4j", 0.5, 0, 0.4279], ["Pd", "2a", 0, 0, 0], ["Pd", "2c", 0.5, 0.5, 0], ["Pd", "4j", 0.5, 0, 0.1108], ["Pd", "4j", 0.5, 0, 0.2488], ["P", "4i", 0, 0, 0.2901], ["P", "4i", 0, 0, 0.3548], ["P", "4j", 0.5, 0, 0.0416]], "relaxed_in": "r²SCAN", "before_relaxation": {"source": "a calculated one, made by putting other elements into a structure from the Materials Project or the Crystallography Open Database and relaxing it with the learned potential PET-OMat", "space_group": "Immm", "cell": {"a": 4.109, "b": 4.111, "c": 34.273}, "sites": [["Ca", "4i", 0, 0, 0.1776], ["Ca", "4j", 0.5, 0, 0.4274], ["Pd", "2a", 0, 0, 0], ["Pd", "2c", 0.5, 0.5, 0], ["Pd", "4j", 0.5, 0, 0.1105], ["Pd", "4j", 0.5, 0, 0.2479], ["P", "4i", 0, 0, 0.2902], ["P", "4i", 0, 0, 0.3547], ["P", "4j", 0.5, 0, 0.0417]]}}, "notes_on_the_results": {"notes": ["Through its 8 P, Ca1 shares faces with 4 Ca, edges with 6 Ca and 6 Pd, and corners with 4 Ca and 12 Pd. Through its 6 P, Ca2 shares faces with 2 Ca, edges with 4 Ca and 8 Pd, and corners with 8 Ca (Ca–P–Ca 134 to 141°) and 8 Pd. Through their 4 P, Pd1 and Pd2 each share edges with 4 Ca and 6 Pd, and corners with 8 Ca and 4 Pd (Pd–P–Pd 125°). Through its 3 P, Pd3 shares edges with 6 Ca, and corners with 4 Ca and 6 Pd (Pd–P–Pd 121 to 125°). Through its 4 P, Pd4 shares edges with 4 Ca and 4 Pd, and corners with 8 Ca and 4 Pd (Pd–P–Pd 111 to 115°).", "The relaxed crystal is itself among the listed phases, one built by analogy with a form of Sr₂Pd₃P₃.", "No lower state came from starting with parallel spins.", "Its electrons could fill whole bands, but these overlap the next by at least 1.50 eV."]}, "run_times": {"relaxation_and_ground_state": ["The learned potential PET-MAD, first guess at the structure, which DFT may not use (16 atoms): 10 s on 4 vCPUs (AMD EPYC).", "r²SCAN single point, 2 runs (16 atoms): 18 s (144 k-points, light settings) and 24 s (49 k-points, spin-polarised) on 4 vCPUs (AMD EPYC).", "r²SCAN single point, 3 runs (16 atoms): from 12 s (288 k-points) to 13 s (144 k-points, spin-polarised, light settings) on 16 vCPUs (AMD EPYC), summing to 37 s.", "r²SCAN relaxation (16 atoms, 160 k-points, 5 steps): 16 s on 16 vCPUs (AMD EPYC).", "r²SCAN single point with band energies (16 atoms, 160 k-points, bands at 182 k-points): 24 s on 16 vCPUs (AMD EPYC).", "Together these used 24 vCPU-minutes."]}}